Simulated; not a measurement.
{"formula": "YV2Ir2", "space_group": "I4/mmm", "property": "optical response and colour of a metal", "method": {"name": "r²SCAN", "program": "dft", "known_error": "In our tests on 21 metals, its reflectance near 633 nm missed the measured one by 4 percentage points in the median, but by 19 to 28 in copper, TiN and AuAl₂, and in an earlier test by 38 in VN."}, "notes": ["The spectrum is that of independent particles, without local fields or spin–orbit coupling. The free electrons' damping isn't calculated, but taken as 0.1 eV. The transitions between bands are smeared by 0.1 eV, and their lifetimes, which would smooth peaks and dips, are left out.", "A reflectance is a flat surface's at normal incidence, and the colour is that of its mirror reflection in daylight. They and ε are means over polarisations. The film is free-standing and has that mean ε, and the sunlight is AM1.5G. The sphere is far smaller than the wavelength, and a value for a range is a mean over photon energy. The dip is the lowest clear local minimum from 390 to 750 nm, and its place is only rough.", "These are the figures of the magnetic order that is given, and can change much with that order. The plasma energy and colour can be far off if the moments are false.", "The lowest plasmon is taken as the first energy at which ε₁ rises through zero with an ε₂ under 2, or under 5 if that zero is sharp. The strongest peak of energy loss can lie far higher. Over 8 eV ε₁ often grazes zero, so the plasmon can be many eV wide, and another zero could have counted. Its energy hasn't been tested against measurement."], "caution": "The crystal's structure or ground state is in some doubt; see the notes after the results.", "values": {"unscreened_plasma_energy_of_free_electrons_eV": 3.38, "least_unscreened_plasma_energy_over_polarisations_eV": 2.47, "polarisation_of_plasmon_and_onset": "across c", "lowest_plasmon_eV": 13.41, "interband_onset_eV": null, "reflectance_percent": {"450 nm": 40, "550 nm": 51, "633 nm": 52, "650 nm": 52}, "permittivity_at_633_nm": {"ε1": 3.5, "ε2": 22}, "dip_in_reflectance": {"wavelength_nm": 440, "reflectance_percent": 39}, "interband_ε2": {"0.5 eV": 58, "0.75 eV": 40, "1 eV": 29, "1.25 eV": 23, "1.5 eV": 25, "2 eV": 21, "3 eV": 13, "5 eV": 15}, "colour_CIELAB": {"L*": 77, "a*": -3, "b*": 10, "C*": 11}, "sunlight_absorbed_by_an_opaque_piece_percent": 46, "daylight_through_a_10_nm_film_percent": 24, "width_of_hyperbolic_range_eV": 0.0, "absorption_of_a_small_sphere_in_water_um2_per_um3": {"400 to 700 nm": 13, "700 to 1350 nm": 5.4}, "mean_interband_ε2_from_800_to_2500_nm": 33}, "structure": {"cell": {"a": 4.192, "c": 10.237}, "sites": [["Y", "2a", 0, 0, 0], ["V", "4d", 0, 0.5, 0.25], ["Ir", "4e", 0, 0, 0.3729]], "relaxed_in": "r²SCAN", "starting_structure": "a guess, made by putting other elements into a known structure and scaling its cell"}, "ground_state": {"method": "r²SCAN", "program": "dft", "energy_above_hull_meV_per_atom": 89, "magnetic_order": "antiferromagnetic"}, "notes_on_the_results": {"notes": ["The free electrons' plasma energy is 3.38 eV (3.8 across c and 2.5 along c). The plasmon is given for light polarised across c, where the crystal conducts best. That polarisation's ε₁ first rises through zero at 1.19 eV, but with an ε₂ of 22 that is too damped to count as a plasmon. The lowest zero that is sharp, or has little loss, is the plasmon at 13.41 eV.", "Up to 8 eV, the mean ε₂ of the transitions between bands has a local peak of 18 at 4.4 eV. For light polarised across c, the ε₂ of the transitions between bands is already over 1 at 0.3 eV, the lowest energy that is looked at, so no onset is given. A clear window, in which it stays under 1 just above the plasmon, is looked for only where the plasmon lies under 5 eV.", "At 633 nm, by axis, ε is 6.1 + 19i across c and −1.5 + 28i along c. Depending on the polarisation, it reflects 49% across c and 60% along c, a contrast of 11 points.", "Between 0.5 and 5 eV, a small sphere of it in water absorbs with its most prominent peak at 2.72 eV, where its cross-section for each volume is 18 μm² per μm³ and ε is −0.23 + 12i for the polarisation that absorbs most. By 5 eV that cross-section has risen further, to 36. The sphere's plasmon needs ε₁ near −3.5 and a small ε₂.", "From 1.89 eV to 2.72 eV, ε₁ is negative for one polarisation and positive for another, and that is the widest of several such stretches. But to count as hyperbolic it has to be larger in size than ε₂ in both, and no such range is 0.05 eV wide. Within that stretch it comes nearest at 2.64 eV, where ε is 4.1 + 11i across c and −1.6 + 14i along c.", "The remaining notes are on the crystal's structure and ground state.", "Only some starts reach its moments, and DFT often gives such a metal moments that the real one lacks, so this one's may not be real."]}, "run_times": {"this_property": ["r²SCAN single point with independent-particle optics (10 atoms, 486 k-points, 176 bands, k·p interpolation between the k-points, spin-polarised): 3.6 min on 4 vCPUs (AMD EPYC)."]}}